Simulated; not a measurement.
{"formula": "W5B21", "space_group": "P6_3/m", "property": "the elastic constants, and the bulk, shear and Young's moduli", "method": {"name": "small strains, starting from the crystal as relaxed in BLYP", "program": "our DFT code", "run_in": "BLYP", "as_run": ["Our DFT code strained the relaxed crystal, in BLYP."], "by_quantity": ["elastic constant C₁₁, elastic constant C₁₂, elastic constant C₁₃, elastic constant C₃₃, elastic constant C₄₄, elastic constant C₆₆: BLYP; in the model cell's axes, which needn't be the real crystal's"], "in_general": "The cell is strained slightly along each independent direction, its atoms are relaxed, and the elastic constants are read from the stresses, in the ground state's own method and magnetic order. The moduli are Hill's means for a dense polycrystal at 0 K. They say how a perfect crystal gives at first, and nothing of when it yields or breaks. Our DFT code, VASP or ABINIT gives the forces and stresses, and our own scripts fit the constants to them. Outside our DFT code they also relax the atoms, and they correct VASP's stress for its cutoff.", "caveats": ["The compound usually called WB₄ is really about WB₄.₂, with triangles of B in place of a third of the W on one site, at random. This is an ordered model of it. Stoichiometric WB₄, made under high pressure, is calculated apart."]}, "notes": ["Our DFT code strained the relaxed crystal, in BLYP."], "values": {"bulk_modulus_in_GPa": 261, "shear_modulus_in_GPa": 224, "Young's_modulus_in_GPa": 523}, "structure": {"cell": {"a": 9.037, "c": 6.472}, "sites": [["W", "2a", 0, 0, 0.25], ["W", "2c", "1/3", "2/3", 0.25], ["W", "6h", 0.0001, 0.3365, 0.25], ["B", "6h", 0.549, 0.3384, 0.25], ["B", "12i", 0.1107, 0.2223, 0.0013], ["B", "12i", 0.1109, 0.5537, -0.0073], ["B", "12i", 0.2196, 0.4438, -0.0062]], "relaxed_in": "BLYP", "starting_structure": "a guess, made by ordering the partly filled sites of the structure that Lech et al. measured in 2015"}, "notes_on_the_results": {"notes": ["Elastic constants in GPa (atoms relaxed under strains of about 2%, x along a and y in the plane of a and b): C₁₁ = 573, C₁₂ = 99.5, C₁₃ = 132, C₃₃ = 484, C₄₄ = 234.", "A polycrystal, by Hill's mean: bulk modulus 261 GPa, shear modulus 224 GPa, Young's modulus 523 GPa, Poisson's ratio 0.17."]}, "run_times": {"this_calculation": ["Our DFT code, BLYP relaxation in a fixed cell for the elastic constants, 4 runs (52 atoms, 704 k-points): from 1.8 min (6 steps) to 13 min (8 steps) on 16 vCPUs (AMD EPYC), summing to 27 min."]}}